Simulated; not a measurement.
{"material": "amorphous Zn₀.₆Y₀.₄O₁.₂ on AlGaAs₂", "family": "amorphous insulators on silicon, germanium and other cubic channels", "design": {"channel": "AlGaAs2", "host": "Zn", "guest": "Y", "share": 0.4, "nitrogen": 0}, "what": "one periodic stack of amorphous Zn₀.₆Y₀.₄O₁.₂ and AlGaAs₂(001), with two interfaces", "formula": "Al24Ga24Y28Zn42As40O96", "method": "A stack is periodic, with two abrupt interfaces on AlGaAs₂(001), and has no native oxide, interlayer, hydrogen or fixed charge. Both of the channel's faces end in Al and Ga. The insulator has just enough extra anions to take the electrons of the faces' cut bonds. The channel is an unstrained, ordered cell of eight atoms, and not a random alloy. The insulator was melted and quenched between the faces by the learned potential PET-MAD, with every mass set to 25 u, under restraints that keep the channel whole, its back bonds free of anions, the anions apart and the film unpolarised. Then r²SCAN relaxed it for up to about eight steps at one k-point, with the channel's inner planes held, and lined up the two sides by the potentials at their atoms. The insulator's edges are medians over 6 cells of the glass alone, which PET-MAD quenched and r²SCAN relaxed. They are from PBE0 with 1/ε∞ of exact exchange, in one snapshot of PET-MAD's zero-point and 300 K vibrations. The channel's edges are HSE06's at r²SCAN's lattice, with the valence edge raised as spin–orbit coupling raises r²SCAN's. The code is our DFT code, but for the channel's lattice and spin–orbit shift and the glass's ε∞, which are VASP's.", "check_against_measurements": {"summary": "This method failed its check, against internal photoemission from one group on 12 channels and photoemission from seven groups on silicon. Between channels, a change in the insulator's conduction edge over the channel's valence edge was 0.68 eV off (root mean square), where 0.5 was allowed and predicting no change gives 0.70. A change of insulator was 0.69 eV off for electrons, against 0.64, and 0.87 for holes, against 0.92. Without silica, both were about twice as far off as predicting no change. Against internal photoemission, the conduction edges of insulators other than silica lay 0.5 eV too low on silicon, on average, and 0.5 eV too high on germanium. Barriers for holes were 0.7 eV too high on average, and Al₂O₃'s and HfO₂'s on silicon 0.9 to 2.3 eV too high. Nine of the alloy channels weren't compared, SiGe among them. The channel's gap, which the barrier for electrons subtracts, is unchecked, as are the density, the permittivity and the bonds.", "properties": {}}, "caveats": ["The potential feels no long-range field, and it sets where the ions near the interface end up, and so the interface's dipole. Melting eight pairs again in r²SCAN moved their mean barriers by up to 0.7 eV, and the standard errors leave that out.", "A stack has a gap if r²SCAN gives it over 0.3 eV at its one k-point. The others are averaged in, and the mean is unsound if they are the majority.", "By our own rule, a cell is partly crystallised if its cations' strongest Bragg peak is over half a perfect crystal's. Glassy ones have 0.15 to 0.4 of it, and some lie between.", "The hybrid's gaps of these glasses can miss those of real films by about 2 eV either way. Silica's is 9.9 eV against a measured 8.9 (Afanas'ev and Stesmans, 2000)."], "this_stack": {"electron_barrier_ev": -0.421, "hole_barrier_ev": 2.878, "r2scan_gap_at_one_k_point_ev": 1.098}, "mean_of_all_stacks": {"electron_barrier_ev": -0.25, "hole_barrier_ev": 2.708, "percent_with_a_gap": 100.0}, "partly_crystallised": false, "strongest_bragg_peak_of_the_cations": 0.246, "mean_atom_of_the_channel_faces": {"bonds_to_insulator_anions": 2.0, "bonds_to_insulator_cations": 0.062, "bonds_along_the_face": 0.0, "share_with_under_four_bonds": 0.0}, "largest_force_left_ev_angstrom": 0.108, "quench_ps": 15.0, "structure_from_learned_potential": {"lattice_angstrom": [[11.347, 0.0, 0.0], [0.0, 11.347, 0.0], [0.0, 0.0, 33.816]], "sites_fractional": [["Al", 0.9751, 0.9721, 0.4195], ["Ga", 0.2752, 0.2445, 0.4207], ["Al", 0.0144, 0.5182, 0.4206], ["Ga", 0.2429, 0.7282, 0.4153], ["Al", 0.5359, 0.0186, 0.4239], ["Ga", 0.7435, 0.2323, 0.4169], ["Al", 0.4708, 0.464, 0.4293], ["Ga", 0.7628, 0.76, 0.421], ["As", 0.1238, 0.3634, 0.3822], ["As", 0.388, 0.1153, 0.3787], ["As", 0.1277, 0.8754, 0.3785], ["As", 0.3849, 0.6106, 0.3797], ["As", 0.6185, 0.3744, 0.3817], ["As", 0.8793, 0.1187, 0.3762], ["As", 0.6229, 0.8703, 0.3795], ["As", 0.8695, 0.6187, 0.3788], ["Al", 0.0015, 0.2485, 0.3364], ["Ga", 0.2509, 0.9998, 0.3366], ["Al", 0.9989, 0.7483, 0.3369], ["Ga", 0.2474, 0.4938, 0.3379], ["Al", 0.5014, 0.2505, 0.3364], ["Ga", 0.7478, 0.997, 0.336], ["Al", 0.499, 0.7458, 0.337], ["Ga", 0.7437, 0.4967, 0.3372], ["As", 0.1246, 0.125, 0.2936], ["As", 0.3754, 0.375, 0.2936], ["As", 0.1246, 0.625, 0.2936], ["As", 0.3754, 0.875, 0.2936], ["As", 0.6246, 0.125, 0.2936], ["As", 0.8754, 0.375, 0.2936], ["As", 0.6246, 0.625, 0.2936], ["As", 0.8754, 0.875, 0.2936], ["Al", 0.0, 0.0, 0.2517], ["Ga", 0.25, 0.25, 0.2517], ["Al", 0.0, 0.5, 0.2517], ["Ga", 0.25, 0.75, 0.2517], ["Al", 0.5, 0.0, 0.2517], ["Ga", 0.75, 0.25, 0.2517], ["Al", 0.5, 0.5, 0.2517], ["Ga", 0.75, 0.75, 0.2517], ["As", 0.1246, 0.375, 0.2097], ["As", 0.3754, 0.125, 0.2097], ["As", 0.1246, 0.875, 0.2097], ["As", 0.3754, 0.625, 0.2097], ["As", 0.6246, 0.375, 0.2097], ["As", 0.8754, 0.125, 0.2097], ["As", 0.6246, 0.875, 0.2097], ["As", 0.8754, 0.625, 0.2097], ["Al", 0.0, 0.25, 0.1678], ["Ga", 0.25, 0.0, 0.1678], ["Al", 0.0, 0.75, 0.1678], ["Ga", 0.25, 0.5, 0.1678], ["Al", 0.5, 0.25, 0.1678], ["Ga", 0.75, 0.0, 0.1678], ["Al", 0.5, 0.75, 0.1678], ["Ga", 0.75, 0.5, 0.1678], ["As", 0.1246, 0.125, 0.1258], ["As", 0.3754, 0.375, 0.1258], ["As", 0.1246, 0.625, 0.1258], ["As", 0.3754, 0.875, 0.1258], ["As", 0.6246, 0.125, 0.1258], ["As", 0.8754, 0.375, 0.1258], ["As", 0.6246, 0.625, 0.1258], ["As", 0.8754, 0.875, 0.1258], ["Al", 0.9946, 0.0062, 0.0807], ["Ga", 0.2481, 0.2528, 0.0831], ["Al", 0.9985, 0.5026, 0.0836], ["Ga", 0.2477, 0.7557, 0.0829], ["Al", 0.4969, 0.0055, 0.0847], ["Ga", 0.7518, 0.2481, 0.082], ["Al", 0.5002, 0.5008, 0.0833], ["Ga", 0.7506, 0.7524, 0.084], ["As", 0.119, 0.3743, 0.0415], ["As", 0.39, 0.1441, 0.0414], ["As", 0.122, 0.8842, 0.0377], ["As", 0.3833, 0.6351, 0.0432], ["As", 0.6248, 0.3755, 0.0395], ["As", 0.8748, 0.1326, 0.0341], ["As", 0.6181, 0.8759, 0.0446], ["As", 0.8835, 0.6394, 0.0414], ["Al", 0.9696, 0.3024, 0.9925], ["Ga", 0.2771, 0.0038, 0.0049], ["Al", 0.0401, 0.7233, 0.995], ["Ga", 0.243, 0.517, 0.0074], ["Al", 0.5368, 0.2334, 0.9916], ["Ga", 0.7229, 0.0036, 1.0], ["Al", 0.4775, 0.7839, 0.9991], ["Ga", 0.7598, 0.5036, 0.0044], ["O", 0.3723, 0.9193, 0.6652], ["Zn", 0.448, 0.3517, 0.7396], ["O", 0.7714, 0.9177, 0.8301], ["O", 0.0834, 0.2996, 0.5096], ["Y", 0.1013, 0.9839, 0.8599], ["Y", 0.2703, 0.5654, 0.5798], ["O", 0.1208, 0.625, 0.4278], ["Zn", 0.7107, 0.3987, 0.7761], ["Y", 0.5171, 0.2962, 0.655], ["O", 0.0104, 0.0234, 0.4654], ["O", 0.3037, 0.5104, 0.5169], ["O", 0.2315, 0.8505, 0.8902], ["O", 0.8681, 0.4175, 0.8837], ["O", 0.5319, 0.4633, 0.6964], ["Zn", 0.2463, 0.5406, 0.9207], ["Y", 0.2158, 0.5742, 0.7637], ["Zn", 0.2086, 0.9189, 0.65], ["O", 0.7484, 0.1793, 0.8831], ["O", 0.9169, 0.4926, 0.6116], ["O", 0.295, 0.0335, 0.5601], ["Zn", 0.6922, 0.7422, 0.941], ["Y", 0.896, 0.8978, 0.5035], ["Y", 0.7915, 0.1082, 0.8125], ["Zn", 0.5709, 0.8391, 0.4887], ["Y", 0.433, 0.0712, 0.8305], ["Zn", 0.6943, 0.1522, 0.4949], ["Y", 0.3931, 0.1039, 0.5092], ["Y", 0.1343, 0.6233, 0.4932], ["Y", 0.3359, 0.1014, 0.6987], ["O", 0.3588, 0.2439, 0.8371], ["Zn", 0.0383, 0.8376, 0.7205], ["Y", 0.3971, 0.9056, 0.9207], ["O", 0.0459, 0.7743, 0.5204], ["Zn", 0.0921, 0.1305, 0.4973], ["O", 0.2404, 0.0357, 0.8168], ["Y", 0.046, 0.4383, 0.6568], ["O", 0.9664, 0.6248, 0.6788], ["Y", 0.1753, 0.2221, 0.8089], ["O", 0.5342, 0.6713, 0.8151], ["O", 0.613, 0.8171, 0.7467], ["O", 0.9821, 0.2526, 0.6813], ["O", 0.1927, 0.5598, 0.6406], ["O", 0.6996, 0.2661, 0.6366], ["Zn", 0.9586, 0.6605, 0.56], ["O", 0.2495, 0.1657, 0.4694], ["O", 0.9843, 0.1156, 0.8293], ["Zn", 0.2423, 0.3458, 0.4971], ["O", 0.3787, 0.6483, 0.903], ["Zn", 0.9382, 0.9177, 0.6357], ["Zn", 0.1964, 0.3313, 0.723], ["O", 0.996, 0.0221, 0.9136], ["Y", 0.159, 0.8924, 0.5575], ["Zn", 0.1035, 0.7007, 0.6547], ["O", 0.6415, 0.119, 0.4379], ["O", 0.878, 0.8637, 0.4372], ["Zn", 0.6176, 0.146, 0.9172], ["O", 0.7844, 0.1289, 0.7468], ["Zn", 0.7118, 0.3408, 0.8683], ["O", 0.139, 0.6165, 0.9816], ["Zn", 0.9045, 0.4436, 0.8247], ["Zn", 0.3609, 0.816, 0.711], ["O", 0.9254, 0.7752, 0.755], ["O", 0.3767, 0.648, 0.7255], ["Zn", 0.2545, 0.9144, 0.7782], ["Y", 0.3474, 0.7257, 0.8468], ["O", 0.0895, 0.5729, 0.8977], ["O", 0.7047, 0.5709, 0.9571], ["Zn", 0.9095, 0.9122, 0.9398], ["Y", 0.9647, 0.2375, 0.8837], ["O", 0.8838, 0.4234, 0.978], ["O", 0.1811, 0.7997, 0.6967], ["O", 0.0065, 0.8075, 0.8556], ["Y", 0.7667, 0.3924, 0.5914], ["O", 0.4372, 0.4087, 0.6052], ["O", 0.2963, 0.3833, 0.7702], ["O", 0.5506, 0.216, 0.5166], ["O", 0.099, 0.4725, 0.7217], ["O", 0.6934, 0.5379, 0.6326], ["O", 0.3278, 0.4634, 0.9653], ["O", 0.1713, 0.0893, 0.653], ["O", 0.7733, 0.0313, 0.5243], ["Zn", 0.8504, 0.2478, 0.7163], ["Y", 0.3686, 0.5372, 0.6693], ["O", 0.5195, 0.7238, 0.5273], ["Zn", 0.4022, 0.6466, 0.4933], ["Zn", 0.8849, 0.1198, 0.5567], ["O", 0.0863, 0.8407, 0.618], ["O", 0.0287, 0.0305, 0.5437], ["Y", 0.566, 0.6238, 0.7495], ["O", 0.7341, 0.6427, 0.7144], ["Y", 0.2814, 0.1932, 0.5982], ["Zn", 0.0362, 0.3771, 0.5612], ["O", 0.1717, 0.167, 0.7395], ["O", 0.2835, 0.7376, 0.4686], ["O", 0.8006, 0.4075, 0.7251], ["O", 0.3708, 0.9611, 0.744], ["Zn", 0.7163, 0.8233, 0.591], ["O", 0.0229, 0.2499, 0.9482], ["Zn", 0.7477, 0.1067, 0.6471], ["O", 0.7659, 0.6804, 0.8885], ["O", 0.5077, 0.2945, 0.945], ["Zn", 0.0221, 0.1731, 0.6291], ["O", 0.3517, 0.4152, 0.8912], ["O", 0.5902, 0.458, 0.8701], ["O", 0.2784, 0.5555, 0.825], ["O", 0.0825, 0.5482, 0.5551], ["O", 0.4558, 0.8866, 0.8507], ["Y", 0.3357, 0.2344, 0.9088], ["O", 0.6554, 0.0056, 0.6806], ["O", 0.2704, 0.0712, 0.9535], ["O", 0.3316, 0.2719, 0.5415], ["O", 0.783, 0.5529, 0.8001], ["O", 0.8258, 0.756, 0.5564], ["Y", 0.6059, 0.86, 0.808], ["O", 0.8872, 0.0743, 0.6163], ["O", 0.8052, 0.806, 0.6427], ["O", 0.9792, 0.7549, 0.9473], ["O", 0.3635, 0.3639, 0.4478], ["O", 0.114, 0.3042, 0.6078], ["O", 0.4284, 0.1374, 0.6372], ["Zn", 0.5539, 0.55, 0.6003], ["Zn", 0.9268, 0.3444, 0.4884], ["Zn", 0.5177, 0.9781, 0.6412], ["O", 0.9829, 0.4966, 0.4706], ["O", 0.0354, 0.5741, 0.7963], ["O", 0.5922, 0.0566, 0.7949], ["Y", 0.9075, 0.5764, 0.7419], ["Zn", 0.8385, 0.6353, 0.639], ["O", 0.0569, 0.3553, 0.8358], ["Y", 0.8935, 0.5536, 0.9253], ["Y", 0.4923, 0.5, 0.9289], ["Zn", 0.6514, 0.6143, 0.509], ["Zn", 0.4436, 0.7829, 0.5783], ["O", 0.3204, 0.3412, 0.6826], ["O", 0.5252, 0.5227, 0.4741], ["Zn", 0.1239, 0.5089, 0.8458], ["O", 0.7943, 0.2725, 0.4671], ["O", 0.566, 0.8843, 0.5973], ["O", 0.2832, 0.7444, 0.5616], ["O", 0.5305, 0.7713, 0.9508], ["Zn", 0.672, 0.592, 0.8439], ["Zn", 0.0268, 0.7464, 0.8027], ["Zn", 0.1016, 0.7451, 0.9032], ["O", 0.4649, 0.0854, 0.8965], ["O", 0.4842, 0.9668, 0.4701], ["Zn", 0.6181, 0.0905, 0.7355], ["O", 0.4983, 0.2011, 0.7173], ["Zn", 0.6998, 0.4903, 0.6868], ["Zn", 0.1152, 0.1118, 0.9411], ["O", 0.5472, 0.4367, 0.7779], ["O", 0.3671, 0.8817, 0.9856], ["O", 0.9543, 0.9633, 0.6941], ["O", 0.4269, 0.6454, 0.6183], ["Zn", 0.8399, 0.8005, 0.8596], ["Y", 0.4845, 0.3874, 0.5264], ["Zn", 0.053, 0.1013, 0.7034], ["O", 0.1623, 0.1715, 0.883], ["O", 0.6231, 0.1127, 0.9752], ["Y", 0.7644, 0.8426, 0.7078], ["O", 0.7588, 0.8974, 0.9587], ["O", 0.7875, 0.3058, 0.8151], ["O", 0.8815, 0.293, 0.5527], ["Y", 0.4207, 0.4246, 0.8299], ["O", 0.2023, 0.7661, 0.7934], ["O", 0.6388, 0.4934, 0.5512], ["O", 0.7051, 0.741, 0.4736]]}, "structure_after_r2scan": {"lattice_angstrom": [[11.347, 0.0, 0.0], [0.0, 11.347, 0.0], [0.0, 0.0, 33.816]], "sites_fractional": [["Al", 0.9809, 0.9751, 0.4152], ["Ga", 0.2833, 0.2583, 0.422], ["Al", 0.0177, 0.519, 0.4193], ["Ga", 0.2385, 0.7314, 0.4149], ["Al", 0.5307, 0.0153, 0.4242], ["Ga", 0.7408, 0.2301, 0.4153], ["Al", 0.4801, 0.4799, 0.4238], ["Ga", 0.7599, 0.7611, 0.4213], ["As", 0.1292, 0.3668, 0.382], ["As", 0.3848, 0.1178, 0.3801], ["As", 0.1306, 0.8756, 0.3762], ["As", 0.3802, 0.6171, 0.3777], ["As", 0.624, 0.3771, 0.38], ["As", 0.8801, 0.1227, 0.3751], ["As", 0.6203, 0.8694, 0.3796], ["As", 0.8687, 0.6193, 0.3793], ["Al", 0.0042, 0.2514, 0.3359], ["Ga", 0.2537, 0.0028, 0.3359], ["Al", 0.9978, 0.7477, 0.3368], ["Ga", 0.2475, 0.4953, 0.3366], ["Al", 0.5013, 0.25, 0.3369], ["Ga", 0.7475, 0.9967, 0.3361], ["Al", 0.4993, 0.7475, 0.336], ["Ga", 0.747, 0.498, 0.3361], ["As", 0.1246, 0.125, 0.2936], ["As", 0.3754, 0.375, 0.2936], ["As", 0.1246, 0.625, 0.2936], ["As", 0.3754, 0.875, 0.2936], ["As", 0.6246, 0.125, 0.2936], ["As", 0.8754, 0.375, 0.2936], ["As", 0.6246, 0.625, 0.2936], ["As", 0.8754, 0.875, 0.2936], ["Al", 0.0, 0.0, 0.2517], ["Ga", 0.25, 0.25, 0.2517], ["Al", 0.0, 0.5, 0.2517], ["Ga", 0.25, 0.75, 0.2517], ["Al", 0.5, 0.0, 0.2517], ["Ga", 0.75, 0.25, 0.2517], ["Al", 0.5, 0.5, 0.2517], ["Ga", 0.75, 0.75, 0.2517], ["As", 0.1246, 0.375, 0.2097], ["As", 0.3754, 0.125, 0.2097], ["As", 0.1246, 0.875, 0.2097], ["As", 0.3754, 0.625, 0.2097], ["As", 0.6246, 0.375, 0.2097], ["As", 0.8754, 0.125, 0.2097], ["As", 0.6246, 0.875, 0.2097], ["As", 0.8754, 0.625, 0.2097], ["Al", 0.0, 0.25, 0.1678], ["Ga", 0.25, 0.0, 0.1678], ["Al", 0.0, 0.75, 0.1678], ["Ga", 0.25, 0.5, 0.1678], ["Al", 0.5, 0.25, 0.1678], ["Ga", 0.75, 0.0, 0.1678], ["Al", 0.5, 0.75, 0.1678], ["Ga", 0.75, 0.5, 0.1678], ["As", 0.1246, 0.125, 0.1258], ["As", 0.3754, 0.375, 0.1258], ["As", 0.1246, 0.625, 0.1258], ["As", 0.3754, 0.875, 0.1258], ["As", 0.6246, 0.125, 0.1258], ["As", 0.8754, 0.375, 0.1258], ["As", 0.6246, 0.625, 0.1258], ["As", 0.8754, 0.875, 0.1258], ["Al", 0.9951, 0.0049, 0.0803], ["Ga", 0.2479, 0.2521, 0.0829], ["Al", 0.9987, 0.501, 0.0833], ["Ga", 0.2437, 0.7582, 0.084], ["Al", 0.497, 0.0045, 0.0846], ["Ga", 0.7505, 0.2471, 0.0819], ["Al", 0.4996, 0.5, 0.0838], ["Ga", 0.7498, 0.7523, 0.0845], ["As", 0.1164, 0.371, 0.0402], ["As", 0.3879, 0.1397, 0.0412], ["As", 0.1201, 0.8801, 0.0367], ["As", 0.3764, 0.6344, 0.0458], ["As", 0.6192, 0.3713, 0.0396], ["As", 0.8707, 0.1279, 0.0336], ["As", 0.613, 0.8695, 0.0442], ["As", 0.8798, 0.6367, 0.0416], ["Al", 0.9627, 0.298, 0.9924], ["Ga", 0.2753, 0.9998, 0.0035], ["Al", 0.0313, 0.7182, 0.9945], ["Ga", 0.2376, 0.5207, 0.0084], ["Al", 0.5305, 0.2291, 0.9913], ["Ga", 0.7148, 0.9986, 0.9996], ["Al", 0.4678, 0.7745, 0.0003], ["Ga", 0.7553, 0.499, 0.0058], ["O", 0.3474, 0.8951, 0.6658], ["Zn", 0.4119, 0.3303, 0.7415], ["O", 0.753, 0.8993, 0.828], ["O", 0.0548, 0.2809, 0.5157], ["Y", 0.0825, 0.9716, 0.8621], ["Y", 0.2488, 0.5414, 0.5788], ["O", 0.1183, 0.6293, 0.4289], ["Zn", 0.6821, 0.3785, 0.7758], ["Y", 0.497, 0.2728, 0.6602], ["O", 0.0188, 0.0124, 0.4629], ["O", 0.2833, 0.4887, 0.5152], ["O", 0.2131, 0.8351, 0.889], ["O", 0.8464, 0.4047, 0.883], ["O", 0.51, 0.446, 0.6973], ["Zn", 0.2331, 0.5339, 0.9217], ["Y", 0.1875, 0.5521, 0.7638], ["Zn", 0.1847, 0.8952, 0.651], ["O", 0.7284, 0.1633, 0.8813], ["O", 0.8918, 0.4478, 0.6081], ["O", 0.2636, 0.0284, 0.5571], ["Zn", 0.6822, 0.7292, 0.9439], ["Y", 0.8914, 0.8884, 0.4951], ["Y", 0.7728, 0.0913, 0.8131], ["Zn", 0.6093, 0.8777, 0.4992], ["Y", 0.4166, 0.0532, 0.8332], ["Zn", 0.6819, 0.1463, 0.4922], ["Y", 0.3792, 0.0989, 0.5089], ["Y", 0.1384, 0.6173, 0.494], ["Y", 0.3088, 0.08, 0.7002], ["O", 0.3469, 0.2283, 0.8402], ["Zn", 0.0166, 0.8154, 0.7209], ["Y", 0.3905, 0.8583, 0.9177], ["O", 0.0183, 0.7572, 0.5203], ["Zn", 0.0712, 0.1201, 0.5001], ["O", 0.2238, 0.0193, 0.8188], ["Y", 0.0192, 0.4131, 0.6569], ["O", 0.9355, 0.5939, 0.674], ["Y", 0.1586, 0.2078, 0.8128], ["O", 0.5103, 0.6521, 0.8136], ["O", 0.5882, 0.7963, 0.7451], ["O", 0.9575, 0.2282, 0.6814], ["O", 0.1676, 0.5341, 0.6394], ["O", 0.672, 0.2393, 0.6357], ["Zn", 0.9352, 0.6362, 0.5543], ["O", 0.2428, 0.1877, 0.471], ["O", 0.9642, 0.0987, 0.8303], ["Zn", 0.2119, 0.3322, 0.5069], ["O", 0.3646, 0.6479, 0.8996], ["Zn", 0.9176, 0.8936, 0.6365], ["Zn", 0.1621, 0.3083, 0.7266], ["O", 0.9768, 0.0158, 0.9149], ["Y", 0.1369, 0.8761, 0.5576], ["Zn", 0.0758, 0.674, 0.6533], ["O", 0.6408, 0.1148, 0.4346], ["O", 0.8788, 0.8692, 0.43], ["Zn", 0.6018, 0.1272, 0.9174], ["O", 0.7631, 0.1082, 0.747], ["Zn", 0.6917, 0.3264, 0.8679], ["O", 0.1364, 0.618, 0.9804], ["Zn", 0.882, 0.4285, 0.8238], ["Zn", 0.3321, 0.7912, 0.7119], ["O", 0.9003, 0.7516, 0.7535], ["O", 0.35, 0.6244, 0.7264], ["Zn", 0.2209, 0.9037, 0.7789], ["Y", 0.3216, 0.7127, 0.8422], ["O", 0.0744, 0.5602, 0.8982], ["O", 0.6977, 0.5603, 0.9577], ["Zn", 0.8928, 0.9016, 0.9403], ["Y", 0.9437, 0.2237, 0.8841], ["O", 0.8774, 0.4196, 0.9787], ["O", 0.1538, 0.7712, 0.6951], ["O", 0.9863, 0.7944, 0.8554], ["Y", 0.7285, 0.3617, 0.5882], ["O", 0.4015, 0.3878, 0.6171], ["O", 0.2605, 0.3595, 0.7741], ["O", 0.5377, 0.2099, 0.5125], ["O", 0.0676, 0.4518, 0.7219], ["O", 0.6686, 0.5104, 0.6302], ["O", 0.3277, 0.4756, 0.9665], ["O", 0.1461, 0.0646, 0.6547], ["O", 0.739, 0.9975, 0.5184], ["Zn", 0.8261, 0.2291, 0.7167], ["Y", 0.3438, 0.5109, 0.6687], ["O", 0.5237, 0.744, 0.5264], ["Zn", 0.4253, 0.6834, 0.4843], ["Zn", 0.8522, 0.0872, 0.5572], ["O", 0.0653, 0.8191, 0.6171], ["O", 0.9959, 0.0042, 0.5412], ["Y", 0.5412, 0.6008, 0.7489], ["O", 0.7093, 0.6229, 0.7133], ["Y", 0.2674, 0.1849, 0.5985], ["Zn", 0.9954, 0.3581, 0.5657], ["O", 0.146, 0.1418, 0.741], ["O", 0.2804, 0.7418, 0.4684], ["O", 0.7729, 0.3872, 0.7242], ["O", 0.3392, 0.9367, 0.7435], ["Zn", 0.6846, 0.7901, 0.5942], ["O", 0.0059, 0.2472, 0.9466], ["Zn", 0.7267, 0.0843, 0.6478], ["O", 0.7445, 0.6654, 0.8877], ["O", 0.4939, 0.2866, 0.9447], ["Zn", 0.0015, 0.1477, 0.6296], ["O", 0.3305, 0.4061, 0.8935], ["O", 0.5704, 0.4445, 0.8698], ["O", 0.2544, 0.5402, 0.8246], ["O", 0.0633, 0.53, 0.5539], ["O", 0.4397, 0.8658, 0.8494], ["Y", 0.3242, 0.219, 0.9105], ["O", 0.6331, 0.9837, 0.6809], ["O", 0.251, 0.0816, 0.9564], ["O", 0.3298, 0.267, 0.5445], ["O", 0.755, 0.5344, 0.7978], ["O", 0.7768, 0.6806, 0.5623], ["Y", 0.5868, 0.8405, 0.8063], ["O", 0.8653, 0.0483, 0.6164], ["O", 0.7856, 0.7811, 0.6411], ["O", 0.9641, 0.7454, 0.9472], ["O", 0.3935, 0.3652, 0.4438], ["O", 0.0933, 0.2794, 0.6084], ["O", 0.4033, 0.1173, 0.6397], ["Zn", 0.5225, 0.5172, 0.5998], ["Zn", 0.922, 0.3413, 0.4844], ["Zn", 0.4923, 0.9575, 0.643], ["O", 0.9902, 0.4864, 0.469], ["O", 0.0075, 0.5541, 0.7967], ["O", 0.571, 0.0364, 0.7953], ["Y", 0.8802, 0.5544, 0.7407], ["Zn", 0.8152, 0.606, 0.6312], ["O", 0.0349, 0.3395, 0.8363], ["Y", 0.8765, 0.5403, 0.9247], ["Y", 0.482, 0.4992, 0.9299], ["Zn", 0.6564, 0.6307, 0.5193], ["Zn", 0.4221, 0.7619, 0.576], ["O", 0.2973, 0.321, 0.69], ["O", 0.5228, 0.5477, 0.4689], ["Zn", 0.1024, 0.491, 0.8471], ["O", 0.79, 0.2642, 0.4665], ["O", 0.5407, 0.8664, 0.5982], ["O", 0.259, 0.7234, 0.557], ["O", 0.5151, 0.7307, 0.953], ["Zn", 0.651, 0.5773, 0.8434], ["Zn", 0.9985, 0.7268, 0.8031], ["Zn", 0.0835, 0.7316, 0.9031], ["O", 0.4501, 0.0616, 0.8982], ["O", 0.4855, 0.9681, 0.4718], ["Zn", 0.5967, 0.0709, 0.7368], ["O", 0.472, 0.1777, 0.7202], ["Zn", 0.6764, 0.4741, 0.685], ["Zn", 0.0963, 0.1065, 0.9422], ["O", 0.5175, 0.4134, 0.7781], ["O", 0.3685, 0.8803, 0.9825], ["O", 0.9306, 0.9394, 0.6944], ["O", 0.4012, 0.6243, 0.6148], ["Zn", 0.8192, 0.7882, 0.8606], ["Y", 0.4665, 0.3864, 0.51], ["Zn", 0.0279, 0.0783, 0.7048], ["O", 0.1452, 0.1591, 0.8825], ["O", 0.621, 0.1116, 0.9751], ["Y", 0.7405, 0.8189, 0.7067], ["O", 0.7383, 0.8894, 0.9567], ["O", 0.768, 0.2903, 0.8139], ["O", 0.8455, 0.2556, 0.5547], ["Y", 0.3992, 0.4115, 0.8325], ["O", 0.1728, 0.7492, 0.7907], ["O", 0.5999, 0.4755, 0.5491], ["O", 0.7258, 0.755, 0.4772]]}, "definitions": "The barrier for holes is the channel's valence edge less the insulator's, and that for electrons is the insulator's conduction edge less the channel's. By our own rule, the glass's valence edge passes over one filled level for every 20 anions, which in oxides usually puts it 0.2 to 0.7 eV under the highest, and with nitrogen can put it further. Its conduction edge passes over up to as many empty levels that are spread over fewer than ten atoms.", "run_times": ["r²SCAN and HSE06 on the channel's crystal in our DFT code (8 atoms): 41 s on 16 vCPUs (AMD EPYC).", "melt, quench and vibrations of the glass with PET-MAD, 6 runs (121 atoms): 2,053 to 3,051 s each on 4 vCPUs (AMD EPYC).", "r²SCAN relaxation of the glass in our DFT code, 6 runs (121 atoms): 161 to 612 s each on 16 vCPUs (AMD EPYC).", "levels of the glass in our DFT code, once with HSE06 and twice with dielectric-dependent PBE0, 6 runs (121 atoms): 383 to 697 s each on 16 vCPUs (AMD EPYC, Intel Xeon).", "melt and quench of the insulator on the channel with PET-MAD, 10 runs (254 atoms): 945 to 2,934 s each on 16 vCPUs (AMD EPYC, Intel Xeon).", "r²SCAN relaxation of the stack in our DFT code, 10 runs (254 atoms): 302 to 843 s each on 16 vCPUs (Intel Xeon)."]}